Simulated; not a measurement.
{"title": "A matched pair for the selective deposition of Mo: MoCl₅, with Si(nPr)(OMe)₃ as the inhibitor, on Ru(0001) and on SiO₂", "precursor": "MoCl₅ [molybdenum pentachloride]", "inhibitor": "Si(nPr)(OMe)₃ [trimethoxy(propyl)silane]", "co-reactant": "H₂ [hydrogen]", "series": ["Selective deposition: MoCl₅ [molybdenum pentachloride], after Si(nPr)(OMe)₃ [trimethoxy(propyl)silane], on two surfaces. The first is each member in turn, and the second is amorphous SiO₂ with 4.1 OH per nm²", "Selective deposition: each precursor, after Si(nPr)(OMe)₃ [trimethoxy(propyl)silane], on two surfaces. The first is bare Ru(0001), and the second is amorphous SiO₂ with 4.1 OH per nm²", "Selective deposition: MoCl₅ [molybdenum pentachloride], after each inhibitor, on two surfaces. The first is bare Ru(0001), and the second is amorphous SiO₂ with 4.1 OH per nm²"], "method": "Plane-wave PAW DFT, on periodic slabs. Learned potentials quenched any glass and proposed the poses and paths, and r²SCAN+rVV10 refined the lowest, so it gives the structures, bond lengths and charges. The other functionals' energies are single points on those structures, with hybrids only where the slab has a gap. A lower pose or path may exist, and only a few sorts of first reaction were searched. On a layer those were up to three sorts at what is left of the surface, and one attack on the inhibitor.", "known_errors": "Such calculations failed our test of whether they predict a measured selectivity. A kinetic rule, which we fixed beforehand, turned their energies into a call of growth on one surface, on the other, or with no selectivity. It was right for 22 of 50 published cases (44%), where always saying “no selectivity” is right for 25. Of the 25 selective cases it got 6 and had 3 backwards, and it called 9 of the other 25 selective. Where all the functionals agreed it was right for 19 of 38. On 24 further cases it got 11, as does that same guess. This tests the slabs, the energies and that rule together, and says nothing of any one energy's accuracy. The simpler comparisons of rates that are given here weren't tested themselves, and neither they nor the methods' agreement should be read as a forecast of whether or where a film grows. Each surface is one small, ideal patch, which is taken to stay as it is. A rate is that of the most reactive site that was found, however scarce, so a face with few such sites can seem as reactive as one with many. Steps, grain boundaries, dirt, later reactions, the precursor's decomposition in the gas and the growth of nuclei are left out, so a ratio of first steps' rates isn't a film's selectivity. This method's transition states missed our check against measurements: r²SCAN+rVV10 put 18 of 19, mostly of small molecules on silicon and metals, lower against the gas than experiments do, and was off by 0.38 eV on average (76% of their mean size, or 3.7 decades in a rate at 250 °C), and rev-vdW-DF2 by 0.30 eV (59%). A second check judged r²SCAN+rVV10's mean errors by pass marks that we fixed beforehand. Its measurements are mostly of small molecules, and its desorptions mostly of weakly bound ones, near 200 K. The 55 free-energy barriers to desorption from metals were 22% off, mostly too high, which passes, but is no better than guessing one value for all (rev-vdW-DF2 was 30% off, mostly too low, and misses). Without Au and Ag r²SCAN+rVV10's error is 32%, which would miss. The 31 on bare oxides and graphite were 18% off, which passes (rev-vdW-DF2 was 29% off, and misses). The 20 prefactors of desorption were 1.5 decades off, mostly too high, which only just passes, but is no better than guessing one value for all. The 16 free-energy barriers to a first reaction on metals were 26% off, mostly too low, which misses (rev-vdW-DF2 was 26% off, mostly too low, and misses). The 14 free-energy barriers to a layer's decomposition on metals were 51% off, mostly too high, which misses, and is no better than guessing one value for all (rev-vdW-DF2 was 50% off, and misses). The worst was four times too high, in a perfect layer that left its fragments no free site, and 3 more layers gave no value. The 10 chances that a precursor reacts at a collision were 4.2 decades off, too high in 8, which misses, and is no better than guessing one value for all (rev-vdW-DF2 was 4.0 decades off, too high in 8, and misses). About half of those references are our estimates from the dose that saturates a face, whereas the calculation is for its best site. The 12 chances that H₂ or CH₄ reacts at a collision with a metal were 1.6 decades off, too high in 12, which passes (rev-vdW-DF2 was 1.0 decades off, too high in 10, and passes). The 43 full layers' densities were 27% off, which misses. On metals the outcome was right for 42 of 43 molecules that react on heating, and 18 of 27 that leave whole, which misses. Another 5 of its slowest cases hadn't ended. No rate was checked for a precursor of Mo, Ru or Hf, on a native oxide, or for any precursor on a layer. The SiO₂ slab isn't in its lowest form. The values here count from the slab as it was prepared, unless they say otherwise.", "definitions": "Energies are electronic ones, in eV, with no zero-point term. A binding energy, a top and a reaction energy count from the surface and the molecule apart, and are negative where they lie lower. A reaction's top is its highest saddle, or what stands in for one, and its products may lie higher still. Its barrier is that top above the whole molecule's bound state, as it's given. No barrier was searched between that state and the gas or a path's start, so the desorption barrier is taken as the binding's size. A reaction's values are those of the site where its path was followed, and its product may lie lower at another. A table of the fastest reaction's rates takes each method's own fastest at each temperature. But on a layer each reaction's way in from the gas was followed too, and gives the top where it's the harder step. A layer's loss counts from the intact layer, with any co-reactant apart. It's that of one of the better-held molecules, so a weaker one may go sooner, and the last ones later. A method that has no value for it is given r²SCAN+rVV10's in the fates. Those and the uptakes are a freshly dosed layer's, before any co-reactant. A star marks what is bound to the surface, and ·H a molecule or ligand that has taken up a hydrogen.", "rates": {"about": "Rates are by transition-state theory, from each named method's energies on r²SCAN+rVV10's structures, with a value for each temperature. The spread is the range of the methods' logarithms. rev-vdW-DF2 and optB88-vdW are close kin, so their agreement shows little. Gases are ideal, with their translation, rigid rotation, symmetry number and spin. Calculated vibrations are r²SCAN+rVV10's harmonic ones, of the whole molecule and of the surface's light atoms that it engages. A small imaginary one counts as real, and any under 50 cm⁻¹ is raised to that. Vibrations from the clean face are r²SCAN+rVV10's harmonic ones for the same sort of state without the inhibitor, so they leave out any entropy that crowding takes. Estimated vibrations come from a rule of ours, which turns a gas's rigid motions into soft vibrations and is fitted to calculated ones, so their prefactors are only typical ones. On 919 calculated states, most of them outside that fit, it misses the free energy's thermal part by 12% on average (about 13-fold in a rate at 280 °C), and by far more with bulky ligands, so it's shifted to match a like calculated state where there is one. Every site is taken to cover 0.2 nm², to match the calculated one, to ignore its neighbours and to trap each molecule that strikes it while it's empty. Desorption follows from that by detailed balance. “At once” marks a constant over kT/h, about 10¹³ s⁻¹, where this theory fails and no spread is given. A reaction's rate is how fast an unreacted site is converted for good, if that were its only reaction. A product can fall back until its by-product leaves, or until a further step uses it up, which is assumed to take a second. Only the time that a site spends unreacted is counted, so a rate can exceed that step's. A layer's group that leaves as a molecule counts as lost only once it's in the gas. An H atom that splits off an arriving molecule on a metal is assumed not to return. The rate includes the wait for a molecule, so it can't exceed the collisions, and methods that all reach that limit may still differ on the barrier. Tunnelling, other conformers and a weakly bound molecule's free gliding are left out, so the spread isn't the whole error. These are single steps on an ideal face, and not rates of growth.", "celsius": [250, 400, 550], "pressures_Pa": {"precursor": 10, "inhibitor": 100, "co-reactant": 100}}, "surfaces": {"Ru(0001)": {"is": "bare Ru(0001)", "work_function_eV": {"r²SCAN+rVV10": 5.15}}, "SiO₂": {"is": "amorphous SiO₂ with 4.1 OH per nm²", "note": "This is one patch of 1.5 nm² of one glass, whose sites differ from each other and from other patches'. It has strained small rings, and hollows about 5 Å deep.", "slab's_band_edges_from_the_vacuum_eV": {"r²SCAN+rVV10": {"highest_filled": -8.15, "lowest_empty": -1.93}, "HSE06-D3(BJ)": {"highest_filled": -9.09, "lowest_empty": -1.75}}}}, "precursor_on_the_clean_surfaces": {"Ru(0001)": {"cell": "1.01 nm², 64 atoms before the gas, 3×3 k-points and 510 eV", "whole_molecule": {"held_by": "3 bonds between its Mo and the face's Ru and 6 bonds between its Cl and the face's Ru", "shortest_distances_Å": {"its Mo to the face's Ru": 2.47, "its Cl to the face's Ru": 2.39}, "its_most_stretched_bond": "Mo–Cl, by 16%", "bader_charge_of_the_bound_molecule_e": -1.02, "binding_energy_eV": {"r²SCAN+rVV10": -5.96, "rev-vdW-DF2": -5.23, "optB88-vdW": -5.1, "spread": "0.86 eV (14%)"}, "vibrations": "calculated", "desorption": {"log10_prefactor_per_second_at_400_C": 18.1, "log10_rate_constant_per_second": {"r²SCAN+rVV10": [-37.9, -25.4, -17.5], "rev-vdW-DF2": [-30.9, -19.9, -13.0], "optB88-vdW": [-29.7, -19.0, -12.2], "spread": [8.2, 6.4, 5.3]}}}, "fastest_reaction_by_r²SCAN+rVV10_at_400_C": {"equation": "MoCl₅ → MoCl₄* + Cl*", "doubts": ["Some of these results are doubtful; see the notes after them."], "sort": "scission of its Mo–Cl bond", "lengths_at_its_top_Å": {"Mo–Cl, parting": 3.09}, "bader_charge_of_the_gas's_atoms_at_its_end_e": -1.36, "barrier_eV": {"r²SCAN+rVV10": 0.14, "rev-vdW-DF2": 0.15, "optB88-vdW": 0.14, "spread": "0.01 eV (7%)"}, "top_eV": {"r²SCAN+rVV10": -5.82, "rev-vdW-DF2": -5.08, "optB88-vdW": -4.96, "spread": "0.86 eV (15%)"}, "reaction_energy_eV": {"r²SCAN+rVV10": -6.77, "rev-vdW-DF2": -5.88, "optB88-vdW": -5.75, "spread": "1.02 eV (15%)"}, "vibrations": "calculated", "log10_prefactor_per_second_at_400_C": 12.7, "notes_on_the_results": {"doubts": ["Its reaction energy is that of a lower form of the product, to which no way was calculated."]}}, "log10_rate_of_the_fastest_reaction_per_site_per_second": {"r²SCAN+rVV10": [4.1, 4.1, 4.0], "rev-vdW-DF2": [4.1, 4.0, 3.8], "optB88-vdW": [4.1, 4.0, 3.8], "spread": [0.0, 0.1, 0.2]}}, "SiO₂": {"cell": "1.45 nm², 101 atoms before the gas, 1×1 k-points and 540 eV", "whole_molecule": {"held_by": "1 bond between its Mo and the face's O and 1 hydrogen bond between its Cl and the face's H", "shortest_distances_Å": {"its Mo to the face's O": 2.28, "its Cl to the face's H": 2.11}, "bader_charge_of_the_bound_molecule_e": -0.04, "binding_energy_eV": {"r²SCAN+rVV10": -1.08, "rev-vdW-DF2": -0.9, "optB88-vdW": -1.18, "HSE06-D3(BJ)": -1.15, "spread": "0.28 eV (26%)"}, "vibrations": "calculated", "desorption": {"log10_prefactor_per_second_at_400_C": 17.6, "log10_rate_constant_per_second": {"r²SCAN+rVV10": [8.3, 10.4, 11.7], "rev-vdW-DF2": [10.0, 11.7, 12.8], "optB88-vdW": [7.4, 9.7, 11.1], "HSE06-D3(BJ)": [7.6, 9.9, 11.3], "spread": [2.6, 2.0, 1.7]}}}, "fastest_reaction_by_r²SCAN+rVV10_at_400_C": {"equation": "O–H* + MoCl₅ → O–MoCl₄* + HCl", "doubts": ["Some of these results are doubtful; see the notes after them."], "sort": "exchange of its Cl with the face's O–H", "lengths_at_its_top_Å": {"O–H, parting": 1.83, "H–Cl, forming": 1.31, "Mo–O, forming": 1.96}, "barrier_eV": {"r²SCAN+rVV10": 0.66, "rev-vdW-DF2": 0.6, "optB88-vdW": 0.56, "HSE06-D3(BJ)": 0.64, "spread": "0.10 eV (15%)"}, "top_eV": {"r²SCAN+rVV10": -0.41, "rev-vdW-DF2": -0.31, "optB88-vdW": -0.62, "HSE06-D3(BJ)": -0.51, "spread": "0.31 eV (76%)"}, "reaction_energy_with_the_by_product_in_the_gas_eV": {"r²SCAN+rVV10": -0.2, "rev-vdW-DF2": -0.15, "optB88-vdW": -0.4, "HSE06-D3(BJ)": -0.35, "spread": "0.25 eV (125%)"}, "the_same_with_the_product_settled_to_a_lower_form_which_the_rates_do_not_use_eV": {"r²SCAN+rVV10": -0.67, "rev-vdW-DF2": -0.5, "optB88-vdW": -0.65, "HSE06-D3(BJ)": -0.72, "spread": "0.22 eV (33%)"}, "desorption_barrier_of_the_by_product_eV": {"r²SCAN+rVV10": 0.34, "rev-vdW-DF2": 0.31, "optB88-vdW": 0.4, "HSE06-D3(BJ)": 0.37, "spread": "0.09 eV (26%)"}, "vibrations": "calculated", "log10_prefactor_per_second_at_400_C": 13.3, "notes_on_the_results": {"doubts": ["Another proposed path, which might be lower, came to nothing in DFT."]}}, "log10_rate_of_the_fastest_reaction_per_site_per_second": {"r²SCAN+rVV10": [3.1, 2.3, 1.8], "rev-vdW-DF2": [2.2, 1.6, 1.2], "optB88-vdW": [4.1, 3.7, 3.1], "HSE06-D3(BJ)": [3.8, 3.0, 2.4], "spread": [1.9, 2.1, 1.9]}, "other_reactions": [{"equation": "MoCl₅ → MoCl₄* + Cl*", "no_result": "DFT followed it, but its top, its product or its rate was unsound, so its values are left out. As calculated it wasn't clearly faster than those that are given, though it might be."}]}}, "inhibitor_on_the_clean_surfaces": {"Ru(0001)": {"cell": "1.01 nm², 64 atoms before the gas, 3×3 k-points and 540 eV", "whole_molecule": {"held_by": "2 bonds between its O and the face's Ru", "shortest_distances_Å": {"its O to the face's Ru": 2.26}, "bader_charge_of_the_bound_molecule_e": -0.05, "binding_energy_eV": {"r²SCAN+rVV10": -1.86, "rev-vdW-DF2": -1.43, "optB88-vdW": -1.58, "spread": "0.43 eV (23%)"}, "vibrations": "calculated", "desorption": {"log10_prefactor_per_second_at_400_C": 19.9, "log10_rate_constant_per_second": {"r²SCAN+rVV10": [2.9, 6.7, 9.1], "rev-vdW-DF2": [7.0, 9.9, 11.7], "optB88-vdW": [5.6, 8.8, 10.8], "spread": [4.1, 3.2, 2.6]}}}, "fastest_reaction_by_r²SCAN+rVV10_at_400_C": {"equation": "Si(nPr)(OMe)₃ → C₆H₁₅O₃Si* + H*, by C–H scission", "doubts": ["Some of these results are doubtful; see the notes after them."], "sort": "scission of one of its C–H bonds", "lengths_at_its_top_Å": {"C–H, parting": 1.5}, "bader_charge_of_the_gas's_atoms_at_its_end_e": -0.64, "barrier_eV": {"r²SCAN+rVV10": 0.45, "rev-vdW-DF2": 0.5, "optB88-vdW": 0.65, "spread": "0.20 eV (44%)"}, "top_eV": {"r²SCAN+rVV10": -1.41, "rev-vdW-DF2": -0.93, "optB88-vdW": -0.93, "spread": "0.48 eV (34%)"}, "reaction_energy_eV": {"r²SCAN+rVV10": -2.33, "rev-vdW-DF2": -1.81, "optB88-vdW": -1.79, "spread": "0.54 eV (23%)"}, "vibrations": "calculated and estimated", "log10_prefactor_per_second_at_400_C": 11.0, "notes_on_the_results": {"doubts": ["By r²SCAN+rVV10 at 400 °C its H could return within a second, so its rate holds only if that H is carried off.", "Its reaction energy is that of a lower form of the product, to which no way was calculated."]}}, "log10_rate_of_the_fastest_reaction_per_site_per_second": {"r²SCAN+rVV10": [5.3, 5.2, 4.8], "rev-vdW-DF2": [5.1, 3.5, 2.1], "optB88-vdW": [5.0, 3.4, 2.1], "spread": [0.3, 1.8, 2.7]}, "other_reactions": [{"equation": "Si(nPr)(OMe)₃ → Si(nPr)(OMe)₂* + OMe*", "doubts": ["Some of these results are doubtful; see the notes after them."], "r²SCAN+rVV10": {"top_eV": -1.73, "reaction_energy_eV": -2.34}, "notes_on_the_results": {"doubts": ["At 400 °C its product mostly falls back.", "Its reaction energy is that of a lower form of the product, to which no way was calculated."]}}]}, "SiO₂": {"cell": "1.45 nm², 101 atoms before the gas, 1×1 k-points and 540 eV", "whole_molecule": {"held_by": "2 hydrogen bonds between its O and the face's H", "shortest_distances_Å": {"its O to the face's H": 1.68}, "bader_charge_of_the_bound_molecule_e": 0.07, "binding_energy_eV": {"r²SCAN+rVV10": -1.42, "rev-vdW-DF2": -1.36, "optB88-vdW": -1.7, "HSE06-D3(BJ)": -1.54, "ωB97M-V": -1.47, "spread": "0.34 eV (24%)"}, "vibrations": "calculated", "desorption": {"log10_prefactor_per_second_at_400_C": 20.3, "log10_rate_constant_per_second": {"r²SCAN+rVV10": [7.8, 10.6, 12.4], "rev-vdW-DF2": [8.5, 11.1, 12.8], "optB88-vdW": [5.2, 8.5, 10.7], "HSE06-D3(BJ)": [6.7, 9.7, 11.6], "ωB97M-V": [7.4, 10.3, 12.1], "spread": [3.3, 2.6, 2.1]}}}, "fastest_reaction_by_r²SCAN+rVV10_at_400_C": {"equation": "O–H* + Si(nPr)(OMe)₃ → O–Si(nPr)(OMe)₂* + MeOH", "sort": "exchange of its OMe with the face's O–H", "lengths_at_its_top_Å": {"O–H, parting": 1.36, "Si–O, parting": 1.78, "H–O, forming": 1.08, "Si–O, forming": 2.09}, "barrier_eV": {"r²SCAN+rVV10": 1.37, "rev-vdW-DF2": 1.32, "optB88-vdW": 1.45, "HSE06-D3(BJ)": 1.47, "ωB97M-V": 1.46, "spread": "0.15 eV (11%)"}, "top_eV": {"r²SCAN+rVV10": -0.06, "rev-vdW-DF2": -0.04, "optB88-vdW": -0.26, "HSE06-D3(BJ)": -0.07, "ωB97M-V": -0.01, "spread": "0.25 eV"}, "reaction_energy_with_the_by_product_in_the_gas_eV": {"r²SCAN+rVV10": -0.9, "rev-vdW-DF2": -0.85, "optB88-vdW": -1.02, "HSE06-D3(BJ)": -1.0, "ωB97M-V": -0.91, "spread": "0.17 eV (19%)"}, "desorption_barrier_of_the_by_product_eV": {"r²SCAN+rVV10": 0.4, "optB88-vdW": 0.43, "HSE06-D3(BJ)": 0.33, "ωB97M-V": 0.39}, "vibrations": "calculated", "log10_prefactor_per_second_at_400_C": 12.0}, "log10_rate_of_the_fastest_reaction_per_site_per_second": {"r²SCAN+rVV10": [-3.2, -3.2, -3.2], "rev-vdW-DF2": [-3.3, -3.3, -3.3], "optB88-vdW": [-1.6, -1.7, -2.0], "HSE06-D3(BJ)": [-3.0, -3.1, -3.1], "ωB97M-V": [-3.6, -3.6, -3.5], "spread": [2.0, 1.9, 1.5]}}}, "inhibitor_layers": {"Ru(0001)": {"form": "a layer of SiC₆H₁₅O₃ from Si(nPr)(OMe)₃, held by C–Ru and O–Ru bonds (Si(nPr)(OMe)₃ → SiC₆H₁₅O₃* + ½ H₂)", "molecules_in_the_cell": 3, "molecules_per_nm2": 1.9, "height_Å": 6.3, "bonds_to_the_face": {"C–Ru": {"for_each_molecule": 1.0, "mean_Å": 2.18}, "O–Ru": {"for_each_molecule": 2.0, "mean_Å": 2.29}}, "share_of_the_face_hidden_from_above": 0.91, "widest_opening_from_above_Å": 1.5, "widest_opening_with_one_missing_Å": 5.5, "energy_of_adding_the_first_eV": {"r²SCAN+rVV10": -1.76, "rev-vdW-DF2": -1.34, "optB88-vdW": -1.39, "spread": "0.42 eV (24%)"}, "loss_by_heat": {"equation": "C₆H₁₅O₃Si* → C₆H₁₄O₃Si + H*", "doubts": ["Some of these results are doubtful; see the notes after them."], "top_eV": {"r²SCAN+rVV10": 0.68, "rev-vdW-DF2": 0.66, "optB88-vdW": 0.75, "spread": "0.09 eV (13%)"}, "note": "In r²SCAN+rVV10 its top is crossed far faster than this, and the rate is set by the escape of what leaves.", "reaction_energy_with_the_by_product_adsorbed_eV": {"r²SCAN+rVV10": -0.1, "rev-vdW-DF2": -0.06, "optB88-vdW": 0.03, "spread": "0.13 eV (130%)"}, "reaction_energy_with_the_by_product_in_the_gas_eV": {"r²SCAN+rVV10": 2.07, "rev-vdW-DF2": 1.68, "optB88-vdW": 1.92, "spread": "0.39 eV (19%)"}, "vibrations": "calculated", "log10_rate_per_molecule_per_second": {"r²SCAN+rVV10": [1.1, 5.7, 8.5], "rev-vdW-DF2": [5.2, 8.6, 9.9], "optB88-vdW": [3.7, 7.6, 9.3], "spread": [4.1, 2.9, 1.4]}, "notes_on_the_results": {"doubts": ["The layer is crowded, in that its weakest molecule gains 0.7 eV less than a lone one in r²SCAN+rVV10. Any one molecule's loss can relieve that, so a fast loss may only thin the layer.", "Its molecules also rest on the face by a fully bonded N, O or S. Scissions at that atom weren't searched, so the layer may go far sooner than this."]}}}, "SiO₂": {"form": "a layer of SiC₅H₁₃O₂ from Si(nPr)(OMe)₃, held by Si–O bonds, in place of some of the face's H (Si(nPr)(OMe)₃ + H* → SiC₅H₁₃O₂* + CH₄O)", "molecules_in_the_cell": 4, "molecules_per_nm2": 2.8, "height_Å": 4.7, "bonds_to_the_face": {"Si–O": {"for_each_molecule": 1.0, "mean_Å": 1.64}}, "hydrogen_bonds": {"the face's O–H to its O": {"for_each_molecule": 0.2, "mean_Å": 1.66}}, "share_of_the_face_hidden_from_above": 0.97, "widest_opening_from_above_Å": 0.7, "widest_opening_with_one_missing_Å": 4.2, "face's_protons_left_in_the_cell": {"O–H": 2}, "energy_of_adding_the_first_eV": {"r²SCAN+rVV10": -0.97, "rev-vdW-DF2": -0.94, "optB88-vdW": -1.12, "HSE06-D3(BJ)": -1.1, "ωB97M-V": -1.0, "spread": "0.18 eV (19%)"}, "loss_by_heat": {"equation": "C₅H₁₃O₂Si* + H* → C₃H₈ + C₂H₆O₂Si*", "doubts": ["The step C₅H₁₃O₂Si* + H* → C₃H₈ + C₂H₆O₂Si* uses up a cell's 2 remaining acidic H, so by itself it can take at most 2 of its 4 molecules, and only thins the layer.", "Some of these results are doubtful; see the notes after them."], "top_eV": {"r²SCAN+rVV10": 2.6, "rev-vdW-DF2": 2.54, "optB88-vdW": 2.65, "HSE06-D3(BJ)": 2.67, "ωB97M-V": 2.79, "spread": "0.25 eV (10%)"}, "reaction_energy_with_the_by_product_in_the_gas_eV": {"r²SCAN+rVV10": -0.63, "rev-vdW-DF2": -0.66, "optB88-vdW": -0.49, "HSE06-D3(BJ)": -0.66, "ωB97M-V": -0.55, "spread": "0.17 eV (27%)"}, "vibrations": "calculated", "log10_rate_per_molecule_per_second": {"r²SCAN+rVV10": [-11.5, -6.1, -2.7], "rev-vdW-DF2": [-10.9, -5.7, -2.3], "optB88-vdW": [-11.9, -6.5, -3.0], "HSE06-D3(BJ)": [-12.1, -6.6, -3.1], "ωB97M-V": [-13.3, -7.5, -3.8], "spread": [2.4, 1.8, 1.5]}, "notes_on_the_results": {"doubts": ["A stretch of its way has no located saddle, and a higher one may lie there.", "The step C₅H₁₃O₃Si* + H* → C₅H₁₄O₃Si uses up a cell's 2 remaining acidic H, so by itself it can take at most 2 of its 4 molecules, and only thins the layer.", "The layer is crowded, in that its weakest molecule gains 0.3 eV less than a lone one in r²SCAN+rVV10. Any one molecule's loss can relieve that, so a fast loss may only thin the layer."]}}, "loss_by_H₂": {"equation": "C₅H₁₃O₂Si* + H₂ → C₅H₁₄O₂Si + H*", "doubts": ["Some of these results are doubtful; see the notes after them."], "top_eV": {"r²SCAN+rVV10": 2.55, "rev-vdW-DF2": 2.5, "optB88-vdW": 2.57, "HSE06-D3(BJ)": 2.55, "ωB97M-V": 2.64, "spread": "0.14 eV (5%)"}, "reaction_energy_with_the_by_product_in_the_gas_eV": {"r²SCAN+rVV10": 2.1, "rev-vdW-DF2": 1.87, "optB88-vdW": 2.33, "HSE06-D3(BJ)": 1.99, "ωB97M-V": 2.19, "spread": "0.46 eV (22%)"}, "vibrations": "calculated", "log10_rate_per_molecule_per_second": {"r²SCAN+rVV10": [-22.1, -16.5, -12.9], "rev-vdW-DF2": [-21.6, -16.1, -12.6], "optB88-vdW": [-22.2, -16.6, -13.0], "HSE06-D3(BJ)": [-22.1, -16.5, -12.9], "ωB97M-V": [-22.9, -17.1, -13.5], "spread": [1.3, 1.0, 0.9]}, "notes_on_the_results": {"doubts": ["This is of H₂'s binding. No bound state of the whole molecule was found.", "The layer is crowded, in that its weakest molecule gains 0.3 eV less than a lone one in r²SCAN+rVV10. Any one molecule's loss can relieve that, so a fast loss may only thin the layer."]}}, "notes_on_the_results": {"doubts": ["By r²SCAN+rVV10 this form wouldn't be taken up in 100 s at 100 Pa and then stay for a second, between 100 and 300 °C, so the layer may not form."]}}}, "precursor_on_a_full_layer": {"Ru(0001)": {"note": "These take the layer as given, though r²SCAN+rVV10 doesn't show it to stay at 250 or 400 or 550 °C.", "cell": "1.57 nm², with 175 atoms in the slab and its layer, 2×2 k-points and a cutoff of 540 eV", "doubts": ["Some of these results are doubtful; see the notes after them."], "not_searched": ["No further reaction was searched, since in the learned potential the precursor reacts freely with the face itself."], "whole_molecule": {"held_by": "bonding of its Mo to the face's Ru and bonding of its Cl to the face's Ru", "shortest_distances_Å": {"its Cl to the face's Ru": 2.43, "its Mo to the face's Ru": 2.4}, "height_of_its_Mo_above_the_undisturbed_layer's_highest_heavy_atom_Å": -3.3, "bader_charge_of_the_bound_molecule_e": -1.46, "binding_energy_eV": {"r²SCAN+rVV10": -4.59, "rev-vdW-DF2": -3.72, "optB88-vdW": -3.71, "spread": "0.88 eV (19%)"}, "vibrations": "estimated", "desorption": {"log10_prefactor_per_second_at_400_C": 18.6, "log10_rate_constant_per_second": {"r²SCAN+rVV10": [-24.9, -15.2, -9.0], "rev-vdW-DF2": [-16.5, -8.6, -3.7], "optB88-vdW": [-16.4, -8.6, -3.6], "spread": [8.5, 6.6, 5.4]}}}, "fastest_reaction_by_r²SCAN+rVV10_at_400_C": {"equation": "MoCl₅ → MoCl₄* + Cl*", "doubts": ["Some of these results are doubtful; see the notes after them."], "sort": "scission of its Mo–Cl bond", "lengths_at_its_top_Å": {"Mo–Cl, parting": 2.88}, "barrier_eV": {"r²SCAN+rVV10": 0.12, "rev-vdW-DF2": 0.11, "optB88-vdW": 0.02, "spread": "0.10 eV (83%)"}, "top_eV": {"r²SCAN+rVV10": -4.48, "rev-vdW-DF2": -3.61, "optB88-vdW": -3.69, "spread": "0.87 eV (19%)"}, "reaction_energy_eV": {"r²SCAN+rVV10": -4.68, "rev-vdW-DF2": -3.71, "optB88-vdW": -3.71, "spread": "0.97 eV (21%)"}, "vibrations": "from the clean face and estimated", "log10_prefactor_per_second_at_400_C": 13.2, "notes_on_the_results": {"doubts": ["By r²SCAN+rVV10 at 400 °C its product mostly falls back, so its rate rests on the assumed further step, and would be higher if that is quicker.", "Its saddle wasn't followed down to the reactants and the products.", "The search moved inhibitors by up to 4.5 Å across the face, and the energies include that. No barrier to those moves was calculated, so the layer may block more than this shows."]}}, "log10_rate_of_the_fastest_reaction_per_site_per_second": {"r²SCAN+rVV10": [0.9, 0.8, 0.8], "rev-vdW-DF2": [0.0, 0.1, 0.2], "optB88-vdW": [0.0, 0.1, 0.2], "spread": [0.9, 0.7, 0.6]}, "notes_on_the_results": {"doubts": ["The search moved inhibitors by up to 4.8 Å across the face, and the energies include that. No barrier to those moves was calculated, so the layer may block more than this shows."]}}, "SiO₂": {"note": "These take the layer as given, though r²SCAN+rVV10 doesn't show it to stay at 250 or 400 or 550 °C.", "cell": "1.45 nm², with 181 atoms in the slab and its layer, 1×1 k-points and a cutoff of 540 eV", "not_searched": ["The clean face's reaction MoCl₅ → MoCl₄* + Cl* wasn't searched here."], "whole_molecule": {"held_by": "no bond or hydrogen bond, going by distances", "shortest_distances_Å": {"its Cl to an inhibitor's H": 2.76}, "height_of_its_Mo_above_the_undisturbed_layer's_highest_heavy_atom_Å": 1.6, "bader_charge_of_the_bound_molecule_e": -0.02, "binding_energy_eV": {"r²SCAN+rVV10": -0.54, "rev-vdW-DF2": -0.48, "optB88-vdW": -0.68, "HSE06-D3(BJ)": -0.62, "spread": "0.20 eV (37%)"}, "vibrations": "estimated", "desorption": {"log10_rate_constant_per_second": {"r²SCAN+rVV10": [12.7, "at once", "at once"], "rev-vdW-DF2": ["at once", "at once", "at once"], "optB88-vdW": [11.4, 12.6, "at once"], "HSE06-D3(BJ)": [11.9, 13.0, "at once"]}}}, "log10_rate_of_the_fastest_reaction_per_site_per_second": {"r²SCAN+rVV10": [-18.3, -14.4, -11.8], "rev-vdW-DF2": [-19.6, -15.4, -12.7], "optB88-vdW": [-17.2, -13.5, -11.1], "HSE06-D3(BJ)": [-19.8, -15.5, -12.7], "spread": [2.6, 2.0, 1.6]}, "other_reactions": [{"equation": "O–H* + MoCl₅ → O–MoCl₄* + HCl", "doubts": ["Its way in between the inhibitors wasn't followed all the way from the gas, and may have a higher point."], "r²SCAN+rVV10": {"top_eV": 2.46, "reaction_energy_with_the_by_product_in_the_gas_eV": 1.54}, "notes_on_the_results": {"doubts": ["In DFT its products didn't keep the equation's bonds while they lay together on the surface, so only their energy apart is given."]}}]}}, "precursor_on_a_layer_with_one_molecule_missing": {"Ru(0001)": {"note": "These take the layer as given, though r²SCAN+rVV10 doesn't show it to stay at 250 or 400 or 550 °C.", "cell": "1.57 nm², with 150 atoms in the slab and its layer, 2×2 k-points and a cutoff of 540 eV", "not_searched": ["No further reaction was searched, since in the learned potential the precursor reacts freely with the face itself."], "whole_molecule": {"held_by": "bonding of its Mo to the face's Ru and bonding of its Cl to the face's Ru", "shortest_distances_Å": {"its Cl to the face's Ru": 2.4, "its Mo to the face's Ru": 2.48}, "height_of_its_Mo_above_the_undisturbed_layer's_highest_heavy_atom_Å": -3.1, "bader_charge_of_the_bound_molecule_e": -1.36, "binding_energy_eV": {"r²SCAN+rVV10": -6.24, "rev-vdW-DF2": -5.45, "optB88-vdW": -5.41, "spread": "0.83 eV (13%)"}, "vibrations": "estimated", "desorption": {"log10_prefactor_per_second_at_400_C": 18.6, "log10_rate_constant_per_second": {"r²SCAN+rVV10": [-40.8, -27.5, -19.1], "rev-vdW-DF2": [-33.1, -21.6, -14.3], "optB88-vdW": [-32.7, -21.2, -14.0], "spread": [8.1, 6.3, 5.1]}}}, "fastest_reaction_by_r²SCAN+rVV10_at_400_C": {"equation": "MoCl₅ → MoCl₄* + Cl*, where the product has changes beyond this equation (1 more Cl parted from the Mo)", "doubts": ["Some of these results are doubtful; see the notes after them."], "sort": "scission of its Mo–Cl bond", "lengths_at_its_top_Å": {"Mo–Cl, parting": 3.0}, "barrier_eV": {"r²SCAN+rVV10": 0.18, "rev-vdW-DF2": 0.17, "optB88-vdW": 0.13, "spread": "0.05 eV (28%)"}, "top_eV": {"r²SCAN+rVV10": -6.06, "rev-vdW-DF2": -5.28, "optB88-vdW": -5.28, "spread": "0.78 eV (13%)"}, "reaction_energy_eV": {"r²SCAN+rVV10": -6.7, "rev-vdW-DF2": -5.95, "optB88-vdW": -5.89, "spread": "0.81 eV (12%)"}, "vibrations": "from the clean face and estimated", "log10_prefactor_per_second_at_400_C": 13.2, "notes_on_the_results": {"doubts": ["By r²SCAN+rVV10 at 400 °C its product mostly falls back, so its rate rests on the assumed further step, and would be higher if that is quicker, as when its parts move apart on the metal or one of them desorbs.", "Other bonds changed too, or an inhibitor was pushed up, and the energies include that."]}}, "log10_rate_of_the_fastest_reaction_per_site_per_second": {"r²SCAN+rVV10": [4.0, 3.5, 3.0], "rev-vdW-DF2": [4.1, 3.7, 3.3], "optB88-vdW": [4.0, 3.6, 3.2], "spread": [0.1, 0.2, 0.3]}}, "SiO₂": {"note": "These take the layer as given, though r²SCAN+rVV10 doesn't show it to stay at 250 or 400 or 550 °C.", "cell": "1.45 nm², with 161 atoms in the slab and its layer, 1×1 k-points and a cutoff of 540 eV", "not_searched": ["The clean face's reaction MoCl₅ → MoCl₄* + Cl* wasn't searched here."], "whole_molecule": {"held_by": "bonding of its Mo to the face's O", "shortest_distances_Å": {"its Mo to the face's O": 2.37}, "height_of_its_Mo_above_the_undisturbed_layer's_highest_heavy_atom_Å": -2.2, "bader_charge_of_the_bound_molecule_e": -0.08, "binding_energy_eV": {"r²SCAN+rVV10": -1.16, "rev-vdW-DF2": -0.99, "optB88-vdW": -1.34, "HSE06-D3(BJ)": -1.22, "spread": "0.35 eV (30%)"}, "vibrations": "estimated", "desorption": {"log10_prefactor_per_second_at_400_C": 18.0, "log10_rate_constant_per_second": {"r²SCAN+rVV10": [7.3, 9.7, 11.2], "rev-vdW-DF2": [8.9, 10.9, 12.2], "optB88-vdW": [5.5, 8.3, 10.1], "HSE06-D3(BJ)": [6.7, 9.2, 10.8], "spread": [3.4, 2.6, 2.1]}}}, "fastest_reaction_by_r²SCAN+rVV10_at_400_C": {"equation": "O–H* + MoCl₅ → O–MoCl₄* + HCl", "sort": "exchange of its Cl with the face's O–H", "lengths_at_its_top_Å": {"O–H, parting": 1.52, "H–Cl, forming": 1.36, "Mo–O, forming": 1.9}, "barrier_eV": {"r²SCAN+rVV10": 1.03, "rev-vdW-DF2": 1.06, "optB88-vdW": 1.04, "HSE06-D3(BJ)": 1.06, "spread": "0.03 eV (3%)"}, "top_eV": {"r²SCAN+rVV10": -0.13, "rev-vdW-DF2": 0.07, "optB88-vdW": -0.31, "HSE06-D3(BJ)": -0.16, "spread": "0.38 eV (292%)"}, "vibrations": "calculated and from the clean face and estimated", "log10_prefactor_per_second_at_400_C": 13.2}, "log10_rate_of_the_fastest_reaction_per_site_per_second": {"r²SCAN+rVV10": [0.1, -0.1, -0.3], "rev-vdW-DF2": [-1.8, -1.6, -1.5], "optB88-vdW": [1.8, 1.2, 0.8], "HSE06-D3(BJ)": [0.4, 0.1, -0.1], "spread": [3.6, 2.8, 2.3]}, "other_reactions": [{"equation": "O–[C₅H₁₃O₂Si]* + MoCl₅ → O–MoCl₄* + [C₅H₁₃O₂Si]Cl, where the inhibitor's group is in square brackets", "r²SCAN+rVV10": {"top_eV": 1.29}}]}}, "comparison": {"about": "These are calculated steps on ideal slabs, and no forecast of whether or where a film grows, even where the methods agree. A rule that we built on such steps called 22 of 50 published cases of selective deposition rightly (44%), where always saying “no selectivity” gets 25. What follows comes from the same states as the rates above. The precursor's uptake is how often an empty site gains it for at least a second. Where the bound molecule stays that long, every collision is assumed to count, less any that a calculated saddle before that state turns back. Otherwise it's the collisions times the chance of its likeliest reaction that leaves its central atom there. It has a range where a product can fall back or carry that atom off, or where the whole molecule, if it ignored its neighbours, would fill most sites but leaves within a second, as the further step that uses that state up takes a second or no time. Where r²SCAN+rVV10 has a by-product leave within that second, its calculated exit is the further step, and gives no range. By our own criterion the inhibitor stays where a lone molecule takes the layer's form within 100 s at 100 Pa, and then can't return to the gas within a second. A form that loses an H to a metal, or an acidic one to a bare metallic nitride's N or a metal's adsorbed O (whose hop to the metal is assumed), stays instead unless it's over 0.2 eV uphill in free energy, with that H adsorbed or gone as H₂ at 0.1 Pa, and always where we lack the H's energy. The layer is then taken to be complete, unless heat removes one of its molecules, or takes one over the top of a scission on a metal (other than a β hydrogen's), within a second, which may only thin it, and the precursor then has no rate. Nor has it where a form that wouldn't last crosses such a top, or loses one of two fragments other than H, sooner than it returns to the gas. Otherwise, where no form stays the surface is taken to be clean, though a few molecules may still break there, and where only another form does, whose layer wasn't calculated, the precursor has no rate. A layer is full by our own cut-off on what a further molecule gains, and a missing molecule's site is as it was before the inhibitor came. Further bonds, cross-links and reactions of a molecule's leftover ligands are left out, and only a few sorts of loss were searched. A form that has given off a by-product is assumed not to return, though on a hydroxylated oxide it might, by taking a neighbouring OH's proton.", "the_inhibitor's_fate": {"Ru(0001)": {"note": "These leave out a possible way of decomposing, which wasn't searched.", "r²SCAN+rVV10": ["thins or decomposes", "thins or decomposes", "thins or decomposes"], "rev-vdW-DF2": ["thins or decomposes", "thins or decomposes", "has no known fate (its layer's energies and a lone molecule's disagree)"], "optB88-vdW": ["thins or decomposes", "thins or decomposes", "has no known fate (its layer's energies and a lone molecule's disagree)"]}, "SiO₂": {"r²SCAN+rVV10": ["reacts too slowly to stay", "reacts too slowly to stay", "reacts too slowly to stay"], "rev-vdW-DF2": ["reacts too slowly to stay", "reacts too slowly to stay", "reacts too slowly to stay"], "optB88-vdW": ["stays", "stays", "reacts too slowly to stay"], "HSE06-D3(BJ)": ["reacts too slowly to stay", "reacts too slowly to stay", "reacts too slowly to stay"], "ωB97M-V": ["reacts too slowly to stay", "reacts too slowly to stay", "reacts too slowly to stay"]}}, "log10_of_the_precursor's_uptake_on_Ru(0001)_over_that_on_SiO₂": {"without the inhibitor": {"r²SCAN+rVV10": [1.0, 1.8, 2.2], "rev-vdW-DF2": [2.0, 2.5, 2.8], "optB88-vdW": [0.0, 0.4, 1.0], "spread": [2.0, 2.1, 1.8]}}, "at_400_C": {"the inhibitor": "By r²SCAN+rVV10, on Ru(0001) the inhibitor thins or decomposes, and on SiO₂ it reacts too slowly to stay. On Ru(0001) the layer's form lasts only if the H that it loses is carried off. On Ru(0001) heat removes a better-held molecule of the layer in about 10^-6 s (C₆H₁₅O₃Si* → C₆H₁₄O₃Si + H*, +2.1 eV). What that leaves can differ from the calculated gap. On SiO₂ the inhibitor would react in about 10^3.2 s, so a longer dose or a slightly lower barrier would leave some of it. By optB88-vdW, on SiO₂ it stays.", "without the inhibitor": "By r²SCAN+rVV10, on Ru(0001) the precursor binds by 6.0 eV and stays, and is assumed to be taken up at every collision, which is an upper limit, as any barrier on its way in is left out. On SiO₂ the precursor is taken up by reacting (O–H* + MoCl₅ → O–MoCl₄* + HCl), at about 10^2 s⁻¹. On SiO₂ that reaction may have an easier way than the one that is given, so the rate may be too low. Its calculated uptake is at least tenfold faster on Ru(0001) by r²SCAN+rVV10 and rev-vdW-DF2, but within tenfold on the two by optB88-vdW. It's over 1 s⁻¹ on both by all 3 methods."}}, "run_times": {"about": "Measured hours of all the calculations that this pair draws on, most of which other records share. A card is a GPU.", "programs": ["dft", "dft", "PET-MAD-S 1.6.0", "simple-dftd3 1.7"], "r²SCAN+rVV10": {"core_hours": 2130.08, "card_hours": 1.62}, "rev-vdW-DF2": {"core_hours": 209.13}, "optB88-vdW": {"core_hours": 238.18}, "HSE06-D3(BJ)": {"core_hours": 1.59, "card_hours": 0.29}, "ωB97M-V": {"core_hours": 0.5, "card_hours": 0.23}, "searches, and other runs": {"core_hours": 631.26, "card_hours": 0.22}}}